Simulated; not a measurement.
{"formula": "CsTl2SrCl5", "space_group": "Immm", "property": "refractive index and optical absorption", "method": {"name": "r²SCAN+rVV10 by independent particles, moved to HSE06's gap, without excitons, local fields, phonons or spin–orbit coupling", "program": "dft", "known_error": "In our tests on 54 crystals with direct gaps over 1.2 eV, it missed the refractive index measured below the gap by 3% on average, while Abbe numbers were about a quarter too high, and absorption near the edge was often only half the measured."}, "notes": ["If p, d or f levels of Tl form a band edge, spin–orbit coupling mixes them, which can shrink the spread between polarisations.", "The onsets share the error of HSE06's gap. In our tests on ten halides of Tl or Pb, HSE06 without spin–orbit coupling missed the measured gap by 0.3 eV on average, either way.", "In our tests on five halides of Tl or Pb, HSE06's gap with the coupling was 0.4 to 1.0 eV narrower than the measured one.", "Coordinates of k are in the reciprocal axes of the conventional cell.", "The remaining notes are on the crystal's structure and ground state.", "Without spin–orbit coupling, the gap in r²SCAN+rVV10 of a halide of Tl or Pb is typically about 10% too narrow.", "With spin–orbit coupling a gap in r²SCAN+rVV10 is usually too narrow, so it needn't be nearer the real one than the gap without."], "caution": "Some of these results are doubtful; see the notes after them.", "structure": {"cell": {"a": 5.452, "b": 7.606, "c": 15.412}, "sites": [["Cs", "2a", 0, 0, 0], ["Tl", "4j", 0.5, 0, 0.2887], ["Sr", "2c", 0.5, 0.5, 0], ["Cl", "2d", 0.5, 0, 0.5], ["Cl", "8l", 0, 0.2549, 0.365]], "relaxed_in": "r²SCAN+rVV10", "starting_structure": "a calculated one from the Alexandria database"}, "values": {"refractive_index_at_long_wavelengths": 1.77, "electronic_permittivity": 3.12, "refractive_index_at_589_nm": 1.81, "refractive_index_at_589_nm_by_polarisation": {"along a": 1.78, "along b": 1.79, "along c": 1.85}, "birefringence_at_long_wavelengths": 0.057, "birefringence_at_589_nm": 0.063, "abbe_number": 28, "onset_of_direct_absorption_at_1_per_μm_eV": 5.12, "onset_above_band_gap_eV": 0.03, "onset_of_direct_absorption_at_10_per_μm_eV": 5.35, "direct_absorption_at_589_nm_per_μm": 0, "efficiency_of_an_ideal_solar_cell_0.5_μm_thick_by_direct_absorption_percent": 0.0}, "ground_state": {"method": "r²SCAN+rVV10", "program": "dft", "energy_above_hull_meV_per_atom": 86, "magnetic_order": "none"}, "notes_on_the_results": {"notes": ["Every transition is moved up by 0.60 eV, which makes the least direct gap 5.09 eV, as in HSE06. That is also its band gap.", "The transition across r²SCAN+rVV10's least direct gap, at the zone-boundary point k = (0, 0, 1), is allowed: its Kane energy 2|p|²/m is 2.72 eV, as a mean over polarisations (0.00 along a, 0.00 along b and 8.2 along c).", "Some polarisation reaches 1 per μm at 5.09 eV, and at 5.29 eV all of them do, a spread of 0.21 eV. By axis, it is first reached at 5.29 eV along a, 5.29 eV along b and 5.09 eV along c.", "Up to 12 eV, the mean ε₂, smoothed by 0.1 eV, has peaks of 5.5 at 6.5 eV, 3.9 at 7.5 eV, 3.0 at 9.0 eV and 2.0 at 10.8 eV.", "Spin–orbit coupling, which is left out, narrows the least direct gap by 0.38 eV, and may move the onsets by as much."]}, "run_times": {"this_property": ["HSE06 single point with band energies (9 atoms, 16 k-points, bands at 5 k-points): 12 s on 16 vCPUs (Intel Xeon).", "r²SCAN+rVV10 single point with independent-particle optics (9 atoms, 48 k-points, 100 bands, k·p interpolation between the k-points): 2.1 min on 4 vCPUs (Intel Xeon).", "r²SCAN+rVV10 single point with independent-particle optics (9 atoms, 48 k-points, 1 k-point for the optics, 31 empty bands): 37 s on 4 vCPUs (Intel Xeon).", "Together these used 14 vCPU-minutes."]}}